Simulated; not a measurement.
{"material": "amorphous Al₅₆Si₃₀La₁₄ oxide", "nominal_atomic_percent": {"Al": 21.13, "La": 5.28, "O": 62.26, "Si": 11.32}, "how_its_cells_were_made": "The learned potential PET-MAD-S 1.6 cooled 6 melts of about 98 atoms (starting temperature 3600 to 4200 K) at 79 to 92 K/ps, with its pressure corrected to DFT's, to 45% of their starting temperature, and then to 300 K in a few ps. VASP, in r²SCAN+rVV10 without spin, then relaxed each glass's atoms and volume at 0 K. Springs kept the hot anions from pairing. So fast a quench leaves more disorder than a real glass has, and the composition may really crystallise or unmix.", "cells": 6, "density": {"method": "The volume that VASP's r²SCAN+rVV10 gave after the learned potential's quench.", "known_error": "It was 4% from the measured density (root mean square) in 45 oxide glasses and dense films.", "g_per_cm3": 3.52}, "thermal_conductivity": {"method": "Calculated by the harmonic theory of Allen and Feldman, in r²SCAN+rVV10 without spin, by our plane-wave PAW DFT code. That relaxed each cell's atoms again at its volume, to 0.003 eV/Å, and found its force constants by perturbation theory, at 500 eV and Γ. They were interpolated to 4×4×4 wavevectors, with the long-ranged forces of the Born charges. A mode's diffusivity sums its couplings to the others by the heat flux, and we gave that sum's delta function a Gaussian's standard deviation of 1.4 to 1.5 meV, which is four spacings of the lower half of the modes. The modes have Bose–Einstein statistics, and the structure is frozen at every temperature. Anharmonicity, the long free paths of sound waves, any electrons' heat and a film's interfaces are left out.", "known_error": "It usually reads low, and it failed its check on films. For about 55 bulk oxide glasses at room temperature, it gave a median 0.8 of the measured value, and 0.65 to 1.1 for eight in ten. About a quarter of those were measured as diffusivities, which we multiplied by our own heat capacities. For 19 oxide and nitride films the median was 0.8 too, but that range was 0.5 to 1.6, and it predicted the changes between one laboratory's films no better than assuming none. In–Zn and In–Ga–Zn oxides read 0.45 to 0.75, and no oxide of Hf or Zr could be checked. Other temperatures are nearly unchecked, and the cold values can be much lower still, as Si₃N₄'s was at 100 K.", "numerical_tests": "In tests on three to fourteen oxide cells each, other k-points, a higher cutoff or HSE06 moved the value at 300 K by under 2%. Twice the atoms moved Al₂O₃'s by 2%, and SiO₂'s by −1 ± 8%. VASP's force constants, with our own sum, agreed within 3% in two cells.", "at_300_k_w_per_m_k": 0.974, "its_standard_error_over_the_cells": 0.009, "by_cell_at_300_k_w_per_m_k": {"1": 0.99, "2": 0.959, "3": 0.949, "4": 0.999, "5": 0.958, "6": 0.992}, "thermal_diffusivity_at_300_k_mm2_per_s": 0.447, "by_temperature_w_per_m_k": {"100 K": 0.423, "150 K": 0.628, "200 K": 0.781, "250 K": 0.892, "300 K": 0.974, "400 K": 1.08, "500 K": 1.14, "600 K": 1.18}}, "minimum_thermal_conductivity": {"method": "Cahill and Pohl's formula, for comparison, with the speeds of sound from Voigt's averages of VASP's r²SCAN+rVV10 elastic constants. For those a learned potential proposed how the ions follow a strain.", "known_error": "For about 75 oxides and nitrides, the value at 300 K was a median 1.0 times the measured one, and 0.7 to 1.6 for eight in ten. Such cells' Young's moduli average about a fifth under the measured ones, so the speeds are probably a tenth low.", "longitudinal_and_transverse_speeds_km_per_s": [6.24, 3.35], "at_300_k_w_per_m_k": 1.1, "at_high_temperature_w_per_m_k": 1.3}, "thermodynamics": {"method": "Our harmonic sums over the same r²SCAN+rVV10 modes of our DFT code, at constant volume.", "known_error": "They weren't checked against measurements. They leave out anharmonicity, expansion, the glass transition and the configurational entropy.", "heat_capacity_j_per_g_k": {"100 K": 0.217, "150 K": 0.346, "200 K": 0.457, "250 K": 0.547, "300 K": 0.62, "400 K": 0.723, "500 K": 0.789, "600 K": 0.831}, "vibrational_entropy_at_300_k_j_per_k_and_mole_of_atoms": 15.2, "zero_point_energy_mev_per_atom": 90.4}, "vibrations": {"method": "Our sums over the same harmonic r²SCAN+rVV10 modes and Allen–Feldman diffusivities of our DFT code, with the cells pooled. A participation ratio is 1 where all atoms share a mode's energy equally.", "known_error": "They weren't checked against measurements. In four cells of various glasses, VASP's wavenumbers agreed within about 5 cm⁻¹ (root mean square). So small a cell describes the lowest band poorly, and overstates a localised mode's participation ratio.", "columns": ["per cent of the modes", "their mean diffusivity in mm²/s", "per cent of the conductivity at 300 K", "their mean participation ratio at Γ", "per cent of the infrared intensity at Γ, by the Born charges of every cell"], "by_wavenumber_per_cm": {"0 to 100": [5.7, 0.693, 13.4, 0.15, 0.9], "100 to 200": [12.9, 0.542, 22.9, 0.41, 2.9], "200 to 300": [13.9, 0.506, 21.5, 0.48, 4.3], "300 to 400": [13.6, 0.463, 17.2, 0.46, 9.1], "400 to 500": [11.8, 0.403, 11.3, 0.46, 9.9], "500 to 600": [8.7, 0.323, 5.7, 0.38, 8.6], "600 to 700": [8.5, 0.27, 3.8, 0.31, 12.5], "700 to 800": [7.2, 0.213, 2.0, 0.24, 11.7], "800 to 900": [5.8, 0.174, 1.0, 0.13, 14.2], "900 to 1000": [5.4, 0.142, 0.6, 0.12, 10.4], "1000 to 1100": [5.0, 0.168, 0.5, 0.11, 11.8], "1100 to 1200": [1.6, 0.176, 0.1, 0.06, 3.6]}}, "dielectric_response": {"method": "Perturbation theory in r²SCAN+rVV10 by our DFT code, on a shifted 2×2×2 mesh, with the ions' part from the harmonic modes at Γ. One soft mode can dominate that part in a cell, so these are medians over every cell.", "known_error": "These weren't themselves checked against measurements. In 356 oxide cells both constants were a median 2% above those of a method in VASP, whose static constant erred by about 25% against measured oxides. That one was 1.6 to 1.8 times too high for five of nine films with much La or Zr, and only 0.4 to 0.6 of the four highest measured constants, those of Nb₂O₅, SrTa₂O₆, LaLuO₃ and a bismuth borate.", "electronic_dielectric_constant": 2.88, "static_dielectric_constant": 9.64, "mean_born_charges_e": {"Al": 2.77, "La": 3.93, "O": -1.85, "Si": 3.18}}, "run_times": ["r²SCAN+rVV10 relaxation, perturbation theory with a field and Allen–Feldman sums in our DFT code, 6 runs (98 to 101 atoms): 324 to 450 s each on 16 vCPUs (AMD EPYC)."]}